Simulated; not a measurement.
{"formula": "Ba2V2O5", "space_group": "P4/mmm", "property": "plasma frequency and Fermi velocity", "method": {"name": "r²SCAN+U (U = 1 eV on V)", "program": "The DFT code and BoltzTraP2 26.3.1", "known_error": "In our tests on 28 metals, its plasma frequencies missed the measured ones by 13% in the median and were mostly too high, most of all in the magnets Fe and FeSn, at 1.7 and 2.6 times the measured."}, "notes": ["BoltzTraP2 interpolated the bands from 400 irreducible k-points. The sums over the Fermi surface are at 300 K, without spin–orbit coupling. The plasma frequency is Drude's, unscreened. All electrons are taken to have one mean free path λ, which isn't calculated. Correlations that make electrons heavier are left out.", "These figures depend on the U, and this method can leave a real Mott insulator metallic.", "These are the figures of the magnetic order that is given, and can change much with that order.", "The remaining notes are on the crystal's structure and ground state.", "r²SCAN+U can choose the wrong magnetic order, or give one to a crystal that really has none."], "caution": "Some of these results are doubtful; see the notes after them.", "structure": {"cell": {"a": 3.963, "c": 8.208}, "sites": [["Ba", "1a", 0, 0, 0], ["Ba", "1b", 0, 0, 0.5], ["V", "2h", 0.5, 0.5, 0.2369], ["O", "1c", 0.5, 0.5, 0], ["O", "4i", 0, 0.5, 0.2685]], "relaxed_in": "r²SCAN+U (U = 1 eV on V)", "starting_structure": "a calculated one from the Materials Project"}, "values": {"plasma_frequency_eV": 0.8, "rms_fermi_velocity_1e5_m_per_s": 1.09, "resistivity_times_mean_free_path_1e-16_ohm_m2": 99.6, "lowest_plasma_frequency_eV": 0.53, "highest_plasma_frequency_eV": 0.91, "resistivity_times_mean_free_path_along_best_axis_1e-16_ohm_m2": 78.6, "resistivity_times_mean_free_path_along_worst_axis_1e-16_ohm_m2": 214}, "ground_state": {"method": "r²SCAN+U", "program": "dft", "energy_above_hull_meV_per_atom": 105, "magnetic_order": "antiferromagnetic"}, "notes_on_the_results": {"notes": ["The plasma frequency is 0.91 eV in the ab plane and 0.53 along c, with a root mean square of 0.80.", "The resistivity times λ is 78.6 × 10⁻¹⁶ Ω m² in the ab plane and 214 along c, with a harmonic mean of 99.6.", "In this method it has few carriers, whose number rests on a slight overlap of the bands, so these figures are only rough.", "The remaining notes are on the crystal's structure and ground state.", "Another structure of this formula, one from the Materials Project in space group Cmme, lies 10 meV per atom below the crystal.", "The lowest calculated mixture of competing phases rests on the fitted energy of V, with which that metal's compounds are usually off by 0.1 eV for each of its atoms, and seldom by over 0.3. Alloys and other metal-rich compounds of V are left out in r²SCAN+U, and one of them might lower the mixture.", "The crystal comes out as a metal with its U, which suits insulators: a U favours moments, and an order of charges or orbitals that would open a gap can be missed."]}, "run_times": {"this_property": ["r²SCAN+U single point with band energies, 5 runs (9 atoms, 648 k-points, spin-polarised): from 17 s (bands at 72 k-points) to 42 s (bands at 320 k-points) on 16 vCPUs (AMD EPYC), summing to 2.2 min.", "BoltzTraP2, band interpolation and Boltzmann transport, 3 runs (9 atoms, 6 bands): from 3 s (72 irreducible k-points) to 4 s (400 irreducible k-points) on 4 vCPUs (Intel Xeon), summing to 10 s.", "Together these used 36 vCPU-minutes."]}}